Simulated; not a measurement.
{"formula": "BaPbF6", "space_group": "R-3m", "property": "band gap under pressure", "method": {"name": "r²SCAN, from cells of slightly less and more volume with the shape and atoms relaxed, at 0 K", "program": "dft", "known_error": "In our tests of r²SCAN on nine mostly stiff crystals without moments, the gap's dE/d ln V was on average 1.0 eV from the measured one and its dE/dP 7 meV per GPa, though a soft crystal's error per GPa can be many times that."}, "notes": ["The slopes leave out spin–orbit coupling, which can change them.", "The remaining notes are on the crystal's structure and ground state.", "A real form can lie above another if it is made at high pressure or temperature. DFT can also misrank two forms, as r²SCAN puts rutile above anatase, and hcp Co above bcc.", "The gap of a halide in r²SCAN is typically 25 to 35% too narrow, by our tests."], "caution": "The crystal's structure or ground state is in some doubt; see the notes after the results.", "values": {"gap_slope_with_pressure_meV_per_GPa": 21.3, "gap_slope_with_log_volume_eV": -1.16, "least_direct_gap_slope_with_log_volume_eV": -1.16, "hydrostatic_bulk_modulus_GPa": 54.4}, "structure": {"cell": {"a": 7.607, "c": 7.592}, "sites": [["Ba", "3a", 0, 0, 0], ["Pb", "3b", 0, 0, 0.5], ["F", "18h", 0.1213, 0.8787, 0.674]], "relaxed_in": "r²SCAN", "starting_structure": "a calculated one from the Materials Project"}, "ground_state": {"method": "r²SCAN", "program": "dft", "energy_above_hull_meV_per_atom": 12, "band_gap_eV": 3.86, "band_gap_with_spin_orbit_eV": 3.89, "magnetic_order": "none"}, "notes_on_the_results": {"notes": ["With 2% less and more volume (steps of 0.02 in ln V), and the shape and atoms relaxed, the pressure changes by +1.15 and −1.02 GPa, which is a bulk modulus of 54.4 GPa. Each 1% of volume changes a by 0.35% and c by 0.30%.", "The r²SCAN gap changes by +25 meV when squeezed and by −21 meV when stretched, so dE/d ln V is −1.16 eV and dE/dP is 21.3 meV per GPa.", "The gap stays direct, so the least direct gap has nearly the same slope.", "The remaining notes are on the crystal's structure and ground state.", "The crystal lies 12 meV per atom above another structure of this formula, one built by analogy with a form of BaSnF₆, in space group R-3."]}, "run_times": {"this_property": ["r²SCAN relaxation in a fixed cell, 5 runs (8 atoms, 320 k-points): from 12 s (1 step) to 18 s (3 steps) on 4 vCPUs (AMD EPYC), summing to 76 s.", "r²SCAN single point with band energies, 3 runs (8 atoms, 108 k-points, bands at 42 k-points): 8 to 9 s each on 4 vCPUs (AMD EPYC), summing to 25 s.", "Together these used 6.7 vCPU-minutes."]}}